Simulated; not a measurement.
{"formula": "Ba4IrO6", "space_group": "R-3c", "property": "Bader charges", "method": {"name": "r²SCAN, with Bader's analysis of the density", "program": "our DFT code", "known_error": "In our tests on over 100 crystals, our DFT code's and VASP's mean charges of an element differed by 0.01 e in the median, and by about 0.3 e at most, in perchlorates, where our DFT code's match a calculation with all the electrons."}, "notes": ["Sites are numbered by element in the order of the structure's list, and are given only where an element's atoms differ by 0.05 e or more.", "A Bader charge is not an oxidation state: in a salt it's usually smaller, and in an alloy it also counts how the atoms share the space.", "Our own script averages the atoms' charges, and gives any maximum of the density on a bond between two like atoms of a non-metal or metalloid to those atoms.", "The values leave out spin–orbit coupling.", "The remaining notes are on the crystal's structure and ground state.", "The ground state's band edges weren't searched for again with spin–orbit coupling, so its gap with that may be too wide. The ground state's two gaps alone don't show whether spin–orbit coupling has inverted the bands.", "The magnetic orders were compared without spin–orbit coupling, which is strong on Ir, and can change which is lowest.", "r²SCAN can choose the wrong magnetic order, or give one to a crystal that really has none."], "caution": "The crystal's structure or ground state is in some doubt; see the notes after the results.", "values": {"mean_charges_e": {"Ba": 1.52, "Ir": 1.56, "O": -1.27}, "charges_of_unlike_sites_e": {"Ba1": 1.46, "Ba2": 1.54}, "mean_basin_volumes_Å3": {"Ba": 23.7, "Ir": 12.3, "O": 14.1}}, "structure": {"cell": {"a": 10.257, "c": 12.625}, "sites": [["Ba", "6a", 0, 0, 0.25], ["Ba", "18e", 0.3674, 0, 0.25], ["Ir", "6b", 0, 0, 0], ["O", "36f", 0.0219, 0.1764, 0.4065]], "relaxed_in": "r²SCAN", "starting_structure": "a calculated one from the Materials Project"}, "ground_state": {"method": "r²SCAN", "program": "our DFT code", "energy_above_hull_meV_per_atom": 0, "magnetic_order": "antiferromagnetic"}, "notes_on_the_results": {"notes": ["The remaining notes are on the crystal's structure and ground state.", "A distortion to a lower symmetry strains the crystal by up to 0.7% and shifts atoms by up to 0.04 Å, which is averaged out in the structure that is given.", "Without a U, the gap in r²SCAN of a compound with moments on an open d shell can be several times too narrow."]}, "run_times": {"this_property": ["Our DFT code, r²SCAN single point with Bader charges (44 atoms, 54 k-points, spin-polarised): 68 s on 16 vCPUs (AMD EPYC)."]}}